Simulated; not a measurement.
{"subject": "a clean grain boundary", "material": "Ru (hcp)", "boundary": "(43-74) twin boundary", "method": "Plane-wave PAW DFT in our DFT code, at 0 K, without vibrations or spin–orbit coupling. The cell is a periodic bicrystal of 128 atoms, with two equivalent boundaries about 12 Å apart. r²SCAN relaxed its atoms (to 0.01 eV/Å, from a shaken start in place of the program's test for saddles) and its third vector, with the other two held at r²SCAN's bulk lattice. The boundary's energy is the bicrystal's excess over the perfect crystal, on the same k-points in the plane. The work of separation is the energy to part one boundary into two faces in the same repeat, so it has no plastic work and no larger reconstruction. The faces are as the cut leaves them, and may keep part of the boundary. r²SCAN relaxed the faces on a coarser mesh, and their energy is on the bicrystal's. The values in PBEsol and RPBE are single points on r²SCAN's structures, scaled evenly to each method's own bulk volume. The bicrystal's mesh has 46 k-points, a Gaussian smearing of 0.15 eV is extrapolated to none, and the smooth cutoff's middle is 450 eV in r²SCAN, 450 eV in PBEsol and 450 eV in RPBE. The search for lower electronic states was on for these energies.", "search": "Potentials only proposed the structures. 8,924 trials, many with annealing, varied the grains' slide and the boundary's number of atoms, in one coincidence cell alone. Most ran on the learned potential NEP89, and the learned potential PET-MAD ranked the best. The first two searches, which were independent, ended on the same energy. r²SCAN relaxed 4 candidates, and this is the lowest that ended soundly, or the simplest within 0.003 J/m² plus 0.7% of it. The cut is the weakest that the potential found among 121 flat and wavy ones, with the two weakest compared in r²SCAN.", "lab_check": "This sort missed its lab check, of clean boundaries in metals. The median of three of our higher-energy boundaries stood for a polycrystal. The energies were measured hot, and ours are at 0 K. Works of separation are unchecked.", "our_tests": "These are of samples from all our crystals. Of 62 boundaries searched again, about three times as long and from other seeds, 4 fell by 3 to 5% in energy and no other by over 1%. In 30, grains 1.7 times as thick changed the energy by 1.3% on average (at most 6.5%), and the excess volume by 0.03 Å (10% of its mean). Relaxing 13 again, with no symmetry and the program's own tolerances and test for saddles, left 12 within 0.5%, while one grain of the other transformed. On six, VASP's r²SCAN was within 3% of our DFT code's in the work of separation, and in the energy within 4%, or 0.003 J/m² for a twin of 0.02.", "doubts": ["Some of these results are doubtful; see the notes after them."], "geometry": {"relation": "The upper grain is the lower one turned by 180° about the boundary's normal.", "disorientation_deg": 41, "lower_grain's_directions": {"x": "[2-1-1-3]"}, "r²SCAN_lattice_constants_A": [2.704, 2.704, 4.262], "in_series": ["twins by 180° about the boundary's normal"]}, "boundary_energy_J_m2": {"r²SCAN": 2.04, "PBEsol": 2.134, "RPBE": 1.851}, "work_of_separation_J_m2": {"r²SCAN": 5.08, "PBEsol": 5.48, "RPBE": 4.25}, "agreement": "The methods agree on the sign of the boundary's energy, and span 14% of r²SCAN's value. The methods agree on the sign of the work of separation, and span 24% of r²SCAN's value.", "r²SCAN_plain_faces": {"about": "r²SCAN relaxed the perfect crystal's slab, 14 Å thick or more and in its smallest repeat, at the flat cut on this plane that the potential found weakest. Where the grains' planes differ, it's the mean of their two slabs. The work to those faces is the work of that cleaving less the boundary's energy.", "work_of_cleaving_the_perfect_crystal_J_m2": 7.07, "work_of_separation_to_those_faces_J_m2": 5.03}, "r²SCAN_form": {"about": "A bond joins atoms within 3.24 Å. An atom is disturbed if its nearest shells, of twelve or more atoms, lie, as a root mean square, over a tenth of the shortest bond from their places in either grain. A hole's radius is the distance from its middle to the nearest nucleus. Counts are for one boundary.", "excess_volume_A3_per_A2": 0.19, "repeat_in_coincidence_cells": 1, "repeat's_area_A2": 74.5, "the_boundary's_plane_is": "a glide plane", "disturbed_atoms_per_nm2": 34.9, "net_bonds_missing_per_nm2": 8.0, "bonds_cut_in_separation_per_nm2": 56.3, "shortest_distances_A": {"bicrystal": {"Ru–Ru": 2.42}, "bulk": {"Ru–Ru": 2.64}}, "roomiest_hole's_radius_A": {"bicrystal": 2.03, "bulk": 1.89}}, "r²SCAN_sites": {"about": "The 12 most disturbed of the boundary's unlike sites, and then the bulk's.", "columns": ["element", "height_over_the_boundary_A", "in_each_repeat", "bonds", "shortest_bond_A", "mean_bond_A", "voronoi_volume_A3", "bader_charge_e"], "rows": [["Ru", 0.2, 2, 11, 2.42, 2.63, 13.2, -0.03], ["Ru", 0.67, 2, 11, 2.55, 2.78, 16.0, -0.01], ["Ru", 0.39, 2, 12, 2.57, 2.75, 14.4, -0.03], ["Ru", 0.34, 2, 12, 2.51, 2.68, 13.5, -0.02], ["Ru", 1.11, 2, 11, 2.63, 2.76, 15.3, 0.0], ["Ru", 1.0, 2, 13, 2.51, 2.72, 13.1, 0.03], ["Ru", 2.08, 2, 11, 2.42, 2.61, 13.0, -0.02], ["Ru", 1.04, 2, 11, 2.56, 2.67, 13.8, 0.01], ["Ru", 2.51, 2, 11, 2.52, 2.65, 13.9, 0.01], ["Ru", 2.71, 2, 11, 2.6, 2.69, 14.4, 0.01], ["Ru", 1.77, 2, 12, 2.63, 2.74, 14.4, -0.02], ["Ru", 1.54, 2, 12, 2.58, 2.65, 13.1, 0.0], ["Ru", "bulk", null, 12, 2.64, 2.67, 13.5, 0.0]]}, "r²SCAN_other_forms": [{"repeat_in_coincidence_cells": 1, "boundary_energy_J_m2": 2.098, "excess_volume_A3_per_A2": 0.22}, {"repeat_in_coincidence_cells": 1, "boundary_energy_J_m2": 2.122, "excess_volume_A3_per_A2": 0.25}], "r²SCAN_structure": {"about": "The relaxed bicrystal, in Cartesian Å. One boundary lies at z = 11.78, and the other at about 0.", "cell": [[5.048, 0.0, 0.0], [-2.195, 14.768, 0.0], [0.0, 0.0, 23.56]], "atoms": ["Ru -0.40 6.09 0.20", "Ru 1.85 1.95 0.34", "Ru 1.79 12.59 0.39", "Ru -1.22 8.46 0.67", "Ru 3.54 3.91 1.00", "Ru -1.54 14.57 1.04", "Ru 0.65 10.31 1.11", "Ru 1.06 4.39 1.54", "Ru 3.25 0.23 1.64", "Ru 3.22 10.87 1.77", "Ru 2.91 6.26 2.08", "Ru -0.03 2.14 2.26", "Ru -0.06 12.76 2.34", "Ru 0.36 6.71 2.51", "Ru 2.09 8.65 2.71", "Ru 2.50 2.57 2.91", "Ru 2.47 13.21 3.01", "Ru -0.41 9.10 3.29", "Ru 4.30 4.47 3.42", "Ru 1.43 0.31 3.58", "Ru 1.39 10.97 3.76", "Ru 1.78 4.95 4.02", "Ru 3.97 0.83 4.24", "Ru -1.12 11.47 4.39", "Ru 3.62 6.84 4.43", "Ru 0.71 2.69 4.83", "Ru 1.08 7.33 4.94", "Ru 0.69 13.34 4.96", "Ru 2.85 9.22 5.25", "Ru 3.24 3.19 5.45", "Ru -1.83 13.84 5.61", "Ru 0.33 9.70 5.84", "Ru 0.00 5.07 5.94", "Ru 2.16 0.93 6.17", "Ru 2.13 11.58 6.33", "Ru 2.52 5.55 6.53", "Ru 4.69 1.43 6.82", "Ru -0.75 7.44 6.84", "Ru -0.38 12.07 6.95", "Ru 1.75 7.93 7.35", "Ru 1.44 3.29 7.40", "Ru 1.41 13.94 7.54", "Ru -1.46 9.82 7.76", "Ru 3.98 3.80 8.02", "Ru -1.10 14.46 8.20", "Ru 1.08 10.29 8.36", "Ru 0.74 5.67 8.49", "Ru 2.91 1.55 8.77", "Ru 2.88 12.20 8.87", "Ru 3.28 6.11 9.07", "Ru -0.03 8.05 9.27", "Ru 0.39 2.01 9.44", "Ru 0.36 12.63 9.52", "Ru 2.47 8.51 9.70", "Ru 2.16 3.90 10.01", "Ru 2.13 14.54 10.14", "Ru -0.73 10.38 10.24", "Ru -0.32 4.45 10.67", "Ru 1.87 0.20 10.74", "Ru 1.84 10.86 10.78", "Ru 1.55 6.31 11.11", "Ru 3.58 2.18 11.39", "Ru -1.52 12.81 11.45", "Ru 0.73 8.68 11.58", "Ru 3.25 8.68 11.98", "Ru 1.00 12.81 12.12", "Ru 1.06 2.18 12.17", "Ru 4.08 6.31 12.45", "Ru -0.68 10.86 12.78", "Ru 4.39 0.20 12.82", "Ru 2.20 4.45 12.89", "Ru 1.79 10.38 13.32", "Ru -0.40 14.54 13.42", "Ru -0.37 3.90 13.55", "Ru -0.05 8.51 13.86", "Ru 2.89 12.63 14.04", "Ru 2.91 2.01 14.12", "Ru 2.49 8.05 14.29", "Ru 0.76 6.11 14.49", "Ru 0.35 12.20 14.69", "Ru 0.38 1.55 14.79", "Ru 3.26 5.67 15.07", "Ru -1.44 10.29 15.20", "Ru 1.42 14.46 15.36", "Ru 1.46 3.80 15.54", "Ru 1.07 9.82 15.80", "Ru -1.12 13.94 16.02", "Ru 3.97 3.29 16.17", "Ru -0.77 7.93 16.21", "Ru 2.14 12.07 16.61", "Ru 1.78 7.44 16.72", "Ru 2.16 1.43 16.74", "Ru 0.00 5.55 17.03", "Ru -0.39 11.58 17.23", "Ru 4.68 0.93 17.39", "Ru 2.52 5.07 17.62", "Ru 2.85 9.70 17.72", "Ru 0.69 13.84 17.95", "Ru 0.72 3.19 18.11", "Ru 0.33 9.22 18.31", "Ru -1.84 13.34 18.60", "Ru 3.60 7.33 18.62", "Ru 3.24 2.69 18.74", "Ru 1.10 6.84 19.13", "Ru 1.41 11.47 19.18", "Ru 1.45 0.83 19.32", "Ru 4.31 4.95 19.54", "Ru -1.13 10.97 19.80", "Ru 3.96 0.31 19.98", "Ru 1.77 4.47 20.14", "Ru 2.11 9.10 20.27", "Ru -0.05 13.21 20.55", "Ru -0.02 2.57 20.65", "Ru -0.43 8.65 20.85", "Ru 2.88 6.71 21.05", "Ru 2.46 12.76 21.22", "Ru 2.49 2.14 21.30", "Ru 0.38 6.26 21.48", "Ru 0.69 10.87 21.79", "Ru 0.73 0.23 21.92", "Ru 3.58 4.39 22.02", "Ru 3.18 10.31 22.45", "Ru 0.99 14.57 22.52", "Ru 1.01 3.91 22.56", "Ru 1.30 8.46 22.89", "Ru -0.73 12.59 23.17", "Ru 4.37 1.95 23.23", "Ru 2.12 6.09 23.36"]}, "notes_on_the_results": {"doubts": ["Few or none of the search's random starts led straight to this form, so a lower one may well exist.", "The grains are distorted even in their middles (an atom's neighbours lie up to 0.15 Å from their places), so the two boundaries interact. ", "Its other forms may differ from it only in their grains' thickness.", "In r²SCAN the cleaved cell is spin-polarised."]}, "run_times": ["search for the boundary's low forms, on the learned potential NEP89 (in LAMMPS) and the learned potential PET-MAD, 4 runs: 1,354 to 1,817 s each on 16 vCPUs (AMD EPYC).", "r²SCAN relaxation of the bulk, in our DFT code (2 atoms): 21 s on 16 vCPUs (AMD EPYC).", "r²SCAN relaxation of one form of the boundary, with single points of it and of the perfect crystal, in our DFT code, 2 runs (126 to 128 atoms): 662 to 1,333 s each on 16 vCPUs (AMD EPYC).", "r²SCAN relaxation of one form of the boundary, with single points of it and of the perfect crystal, in our DFT code, 2 runs (136 to 140 atoms): 667 to 793 s each on 32 vCPUs (AMD EPYC, Intel Xeon).", "r²SCAN single points of the bicrystal and the perfect crystal, in our DFT code, 3 runs (126 to 136 atoms): 864 to 3,598 s each on 32 vCPUs (AMD EPYC, Intel Xeon).", "search for the weakest cut, on the learned potential PET-MAD (128 atoms): 93 s on 16 vCPUs (Intel Xeon).", "r²SCAN relaxation and single point of the cleaved cell, in our DFT code, 2 runs (128 atoms): 8,540 to 12,301 s each on 32 vCPUs (AMD EPYC).", "PBEsol relaxation of the bulk, in our DFT code (2 atoms): 17 s on 16 vCPUs (AMD EPYC).", "PBEsol single points of the bicrystal and the perfect crystal, in our DFT code (128 atoms): 2,151 s on 16 vCPUs (Intel Xeon Platinum 8259CL).", "PBEsol single point of the cleaved cell, in our DFT code (128 atoms): 1,267 s on 32 vCPUs (Intel Xeon).", "RPBE relaxation of the bulk, in our DFT code (2 atoms): 17 s on 16 vCPUs (AMD EPYC).", "RPBE single points of the bicrystal and the perfect crystal, in our DFT code, in which at least one calculation stopped for want of memory: 797 s on 16 vCPUs (Intel Xeon 6975P-C).", "RPBE single points of the bicrystal and the perfect crystal, in our DFT code (128 atoms): 41 s on one H100.", "RPBE single point of the cleaved cell, in our DFT code (128 atoms): 894 s on 32 vCPUs (Intel Xeon).", "search for the perfect crystal's weakest flat cut, on the learned potential PET-MAD (78 atoms): 57 s on 8 vCPUs (AMD EPYC).", "r²SCAN relaxation and single point of the cleaved cell, in our DFT code (78 atoms): 6,563 s on 16 vCPUs (Intel Xeon 6975P-C)."]}